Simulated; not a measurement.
{"series": "Ions by the loss of Cp from MCp(CO)(PMe3), in the gas", "what_changes": "the central atom, M", "about": "These values are gathered from the members' own records, and the series may have further members that aren't given here. A pair of members is compared in the methods that have both. The methods disagree on it if two put it in opposite orders, each by more than any stated margin, and it's otherwise too close to tell if one is within that margin. Signs are counted likewise. A percentage is null where the mean size is within the margin. Agreement between methods doesn't show that they're right.", "quantities": [{"quantity": "the threshold at 0 K of dissociative attachment, with the electron on what is lost, in eV", "methods_and_checks": ["A threshold is the least energy that an electron has to bring for the parts at rest, with no barrier or resonance calculated, and a negative one means that the step gives out energy. Single points in PySCF, in a triple-zeta basis with diffuse functions (quadruple zeta for CCSD(T)), on ωB97X-D3(BJ) structures, with a shared spin–orbit shift and, unless the value is vertical, zero-point energy. A member may never have been made. Each ion has the lowest form that any start reached. Other isomers weren't searched for, and may lie lower. Thresholds of attachment aren't checked against measurements."], "members": [{"member": "e⁻ + RhCp(CO)(PMe3) → Rh(CO)(PMe3) + Cp⁻", "ωB97M-V": 1.82, "PBE0-D3(BJ)": 1.95, "r²SCAN-D4": 2.14, "B2GP-PLYP-D3(BJ)": 2.25}, {"member": "e⁻ + IrCp(CO)(PMe3) → Ir(CO)(PMe3) + Cp⁻", "ωB97M-V": 2.17, "PBE0-D3(BJ)": 2.25, "r²SCAN-D4": 2.22, "B2GP-PLYP-D3(BJ)": 2.43}], "agreement": {"margin": 0.05, "all methods": {"on_each_member's_sign": {"agree": 2, "disagree": 0}, "on_each_pair's_order": {"agree": 1, "disagree": 0}}, "PBE0-D3(BJ) against ωB97M-V": {"on_each_member's_sign": {"agree": 2, "disagree": 0}, "on_each_pair's_order": {"agree": 1, "disagree": 0}, "mean_difference": 0.105, "mean_absolute_difference_as_percent_of_the_mean_size": 5.3, "mean_absolute_difference_in_changes_between_members_as_percent_of_their_mean_size": 14.3}, "r²SCAN-D4 against ωB97M-V": {"on_each_member's_sign": {"agree": 2, "disagree": 0}, "on_each_pair's_order": {"agree": 1, "disagree": 0}, "mean_difference": 0.185, "mean_absolute_difference_as_percent_of_the_mean_size": 9.3, "mean_absolute_difference_in_changes_between_members_as_percent_of_their_mean_size": 77.1}, "B2GP-PLYP-D3(BJ) against ωB97M-V": {"on_each_member's_sign": {"agree": 2, "disagree": 0}, "on_each_pair's_order": {"agree": 1, "disagree": 0}, "mean_difference": 0.345, "mean_absolute_difference_as_percent_of_the_mean_size": 17.3, "mean_absolute_difference_in_changes_between_members_as_percent_of_their_mean_size": 48.6}}}, {"quantity": "the threshold at 0 K of dissociative ionisation, in eV", "methods_and_checks": ["A threshold is the least energy that an electron has to bring for the parts at rest, with no barrier or resonance calculated, and a negative one means that the step gives out energy. Single points in PySCF, in a triple-zeta basis with diffuse functions (quadruple zeta for CCSD(T)), on ωB97X-D3(BJ) structures, with a shared spin–orbit shift and, unless the value is vertical, zero-point energy. A member may never have been made. Each ion has the lowest form that any start reached. Other isomers weren't searched for, and may lie lower. The check that follows covers only the members that are marked as within it. On 16 measured thresholds of dissociative ionisation (of halomethanes, three hydrides and three carbonyls), ωB97M-V is off by a mean of 0.25 eV (2.1%), which passes the limit of 3% that was set beforehand, as do its trends."], "members": [{"member": "e⁻ + RhCp(CO)(PMe3) → Rh(CO)(PMe3)⁺ + Cp + 2 e⁻", "ωB97M-V": 9.77, "PBE0-D3(BJ)": 9.72, "r²SCAN-D4": 9.79, "B2GP-PLYP-D3(BJ)": 10.2}, {"member": "e⁻ + IrCp(CO)(PMe3) → Ir(CO)(PMe3)⁺ + Cp + 2 e⁻", "ωB97M-V": 10.76, "PBE0-D3(BJ)": 10.63, "r²SCAN-D4": 10.53, "B2GP-PLYP-D3(BJ)": 10.94}], "agreement": {"margin": 0.05, "all methods": {"on_each_member's_sign": {"agree": 2, "disagree": 0}, "on_each_pair's_order": {"agree": 1, "disagree": 0}}, "PBE0-D3(BJ) against ωB97M-V": {"on_each_member's_sign": {"agree": 2, "disagree": 0}, "on_each_pair's_order": {"agree": 1, "disagree": 0}, "mean_difference": -0.09, "mean_absolute_difference_as_percent_of_the_mean_size": 0.9, "mean_absolute_difference_in_changes_between_members_as_percent_of_their_mean_size": 8.1}, "r²SCAN-D4 against ωB97M-V": {"on_each_member's_sign": {"agree": 2, "disagree": 0}, "on_each_pair's_order": {"agree": 1, "disagree": 0}, "mean_difference": -0.105, "mean_absolute_difference_as_percent_of_the_mean_size": 1.2, "mean_absolute_difference_in_changes_between_members_as_percent_of_their_mean_size": 25.3}, "B2GP-PLYP-D3(BJ) against ωB97M-V": {"on_each_member's_sign": {"agree": 2, "disagree": 0}, "on_each_pair's_order": {"agree": 1, "disagree": 0}, "mean_difference": 0.305, "mean_absolute_difference_as_percent_of_the_mean_size": 3.0, "mean_absolute_difference_in_changes_between_members_as_percent_of_their_mean_size": 25.3}}}, {"quantity": "the threshold at 0 K of dissociative attachment, with the electron on what remains, in eV", "methods_and_checks": ["A threshold is the least energy that an electron has to bring for the parts at rest, with no barrier or resonance calculated, and a negative one means that the step gives out energy. Single points in PySCF, in a triple-zeta basis with diffuse functions (quadruple zeta for CCSD(T)), on ωB97X-D3(BJ) structures, with a shared spin–orbit shift and, unless the value is vertical, zero-point energy. A member may never have been made. Each ion has the lowest form that any start reached. Other isomers weren't searched for, and may lie lower. Thresholds of attachment aren't checked against measurements."], "members": [{"member": "e⁻ + RhCp(CO)(PMe3) → Rh(CO)(PMe3)⁻ + Cp", "ωB97M-V": 2.83, "PBE0-D3(BJ)": 2.65, "r²SCAN-D4": 2.5, "B2GP-PLYP-D3(BJ)": 2.56}, {"member": "e⁻ + IrCp(CO)(PMe3) → Ir(CO)(PMe3)⁻ + Cp", "ωB97M-V": 3.38, "PBE0-D3(BJ)": 3.12, "r²SCAN-D4": 2.87, "B2GP-PLYP-D3(BJ)": 3.05}], "agreement": {"margin": 0.05, "all methods": {"on_each_member's_sign": {"agree": 2, "disagree": 0}, "on_each_pair's_order": {"agree": 1, "disagree": 0}}, "PBE0-D3(BJ) against ωB97M-V": {"on_each_member's_sign": {"agree": 2, "disagree": 0}, "on_each_pair's_order": {"agree": 1, "disagree": 0}, "mean_difference": -0.22, "mean_absolute_difference_as_percent_of_the_mean_size": 7.1, "mean_absolute_difference_in_changes_between_members_as_percent_of_their_mean_size": 14.5}, "r²SCAN-D4 against ωB97M-V": {"on_each_member's_sign": {"agree": 2, "disagree": 0}, "on_each_pair's_order": {"agree": 1, "disagree": 0}, "mean_difference": -0.42, "mean_absolute_difference_as_percent_of_the_mean_size": 13.5, "mean_absolute_difference_in_changes_between_members_as_percent_of_their_mean_size": 32.7}, "B2GP-PLYP-D3(BJ) against ωB97M-V": {"on_each_member's_sign": {"agree": 2, "disagree": 0}, "on_each_pair's_order": {"agree": 1, "disagree": 0}, "mean_difference": -0.3, "mean_absolute_difference_as_percent_of_the_mean_size": 9.7, "mean_absolute_difference_in_changes_between_members_as_percent_of_their_mean_size": 10.9}}}]}